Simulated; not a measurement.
{"formula": "Fe2Co5Ge", "space_group": "Pbam", "property": "magnetocrystalline anisotropy and orbital moments", "method": {"name": "r²SCAN with spin–orbit coupling, in the projected form, by second variation, summed by tetrahedra, without the spins' canting", "program": "dft", "known_error": "On 20 ferromagnetic metals in our tests, given their measured structures and orders, it had the measured easy direction for 16 and the anisotropy constant within a factor of two for 10, but another order can reverse its sign. r²SCAN has no unique form for spins that can tilt. On 60 random magnets with small cells, in the DFT code but with smearing, older PAW data and coarser k-meshes, the spin–orbit part in its multicollinear form, which we trust less, differed from the projected form's by a median of 21%, and had the other sign for 6."}, "notes": ["The anisotropy is for 0 K, and includes the dipolar energy. We haven't tested the orbital moments against measurements.", "An element's sites are numbered as they come in the structure.", "The remaining notes are on the crystal's structure and ground state.", "r²SCAN puts the magnetic metals Cr, Fe and Co too low in energy beside many of their compounds, so one that has been made can seem unstable, most of all where that element is among its competing phases.", "r²SCAN can give a metal moments that are too large, or that the real one lacks, and can choose the wrong order."], "caution": "Some of these results are doubtful; see the notes after them.", "values": {"anisotropy_constant_MJ_per_m3": 0.035, "anisotropy_energy_meV_per_magnetic_atom": 0.0028, "easy_axis": "b", "hard_axis": "a", "direction_is_clear_of_the_k_point_error": false, "spin_magnetisation_T": 1.75, "orbital_moments_μB": {"spins along b": {"Fe": 0.051, "Co1": 0.054, "Co2": 0.059, "Co3": 0.078}, "spins along c": {"Fe": 0.049, "Co1": 0.05, "Co2": 0.069, "Co3": 0.081}}}, "structure": {"cell": {"a": 4.864, "b": 9.558, "c": 3.916}, "sites": [["Fe", "4g", 0.1686, 0.128, 0], ["Co", "2b", 0, 0, 0.5], ["Co", "4g", 0.1781, 0.3814, 0], ["Co", "4h", 0.1338, 0.7494, 0.5], ["Ge", "2d", 0, 0.5, 0.5]], "relaxed_in": "r²SCAN", "starting_structure": "a calculated one from the Alexandria database"}, "ground_state": {"method": "r²SCAN", "program": "dft", "energy_above_hull_meV_per_atom": 97, "magnetic_order": "ferromagnetic"}, "notes_on_the_results": {"notes": ["Spin–orbit coupling is added to the collinear state by second variation. In r²SCAN the spin moments within atomic spheres are Fe 3.01, Co1 1.61, Co2 1.60, Co3 1.84, Ge −0.04 μB. The magnetic atoms are taken to be those of Fe, Co1, Co2 and Co3.", "The easiest direction comes out as b. Spins along c cost 0.0028 meV per magnetic atom more, and along a, the hardest, 0.0913. The barrier between the first two is K = 0.035 MJ/m³, to within about 0.018 from the k-points and how they are summed. K is too near its error, so which direction is easier isn't settled.", "In meV per magnetic atom, the energy along c less that along b is made of +0.0049 from spin–orbit coupling in second variation with smearing, −0.0029 from removing the smearing and +0.0008 from the dipolar fields between the atoms (without a sample's shape). Half the change in each element's spin–orbit energy is Fe +0.0002, Co +0.0083, Ge −0.0029. That splits what two elements cause together equally between them, and would add up to the first part if second order were exact. The shares leave out what removing the smearing adds, so they are at best a rough guide to which element causes the anisotropy.", "Orbital moments are means over a site's atoms, projected on orthogonalised (Löwdin) atomic orbitals, in second variation, and positive where parallel to the atom's spin.", "The anisotropy field 2|K|/M would be 0.050 T and the hardness 0.12, but no field, magnetic hardness or energy product is given as a value, since K's sign isn't settled.", "The dipolar part is summed over the spin density of the run without spin–orbit coupling. It leaves out each atom's field on itself, taking an atom to be all the points that lie nearest to it.", "In its projected form, r²SCAN sees the spin density only along the direction that is being tested, so a tilt of the spins away from that direction has no exchange field. Symmetry lets the spins cant when they lie along some of these directions. The projected form leaves out the energy of that canting, which can exceed the whole anisotropy, and reverse its sign.", "The finest k-mesh has 1,728 points. The directions' energies are summed on it by tetrahedra, which have no smearing but converge more slowly with the k-mesh. The density, the spin and orbital moments and the elements' shares have a Gaussian smearing of 0.1 eV. The PAW data and the cutoff, of 561 eV, are the defaults of the DFT code."]}, "run_times": {"this_property": ["r²SCAN single point (16 atoms, 216 k-points, spin-polarised): 30 s on 8 vCPUs (Intel Xeon).", "NumPy and SciPy, dipolar sum over the spin density: 5 s on 8 vCPUs (Intel Xeon).", "r²SCAN single point with force-theorem magnetic anisotropy, continued from the converged state (16 atoms, 216 k-points, 1,728-point k-mesh for the non-self-consistent bands, spin-polarised): 5.6 min on 8 vCPUs (Intel Xeon).", "Together these used 49 vCPU-minutes."]}}